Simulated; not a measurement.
{"formula": "ZnSeO4·H2O", "space_group": "C2/c", "property": "Bader charges", "method": {"name": "r²SCAN, with Bader's analysis of the density", "program": "our DFT code", "known_error": "In our tests on over 100 crystals, our DFT code's and VASP's mean charges of an element differed by 0.01 e in the median, and by about 0.3 e at most, in perchlorates, where our DFT code's match a calculation with all the electrons."}, "notes": ["Sites are numbered by element in the order of the structure's list, and are given only where an element's atoms differ by 0.05 e or more.", "A Bader charge is not an oxidation state: in a salt it's usually smaller, and in an alloy it also counts how the atoms share the space.", "Our own script averages the atoms' charges, and gives any maximum of the density on a bond between two like atoms of a non-metal or metalloid to those atoms.", "The remaining notes are on the crystal's structure and ground state.", "The gap in r²SCAN is typically 20 to 30% too narrow, by our tests."], "values": {"mean_charges_e": {"Zn": 1.46, "H": 0.65, "Se": 3.0, "O": -1.15}, "charges_of_unlike_sites_e": {"O1": -1.25, "O2": -1.12, "O3": -1.13}, "mean_basin_volumes_Å3": {"Zn": 8.8, "H": 1.7, "Se": 8.1, "O": 15.2}}, "structure": {"cell": {"a": 6.997, "b": 8.063, "c": 7.62, "beta": 116.27}, "sites": [["Zn", "4c", 0.25, 0.25, 0], ["H", "8f", 0.081, 0.0485, 0.7025], ["Se", "4e", 0, 0.4149, 0.25], ["O", "4e", 0, 0.8788, 0.25], ["O", "8f", 0.0124, 0.3002, 0.078], ["O", "8f", 0.2158, 0.467, 0.8456]], "relaxed_in": "r²SCAN", "starting_structure": "a calculated one from the Materials Project"}, "ground_state": {"method": "r²SCAN", "program": "our DFT code", "energy_above_hull_meV_per_atom": 0, "magnetic_order": "none"}, "run_times": {"this_property": ["Our DFT code, r²SCAN single point with Bader charges (18 atoms, 243 k-points): 10 s on 16 vCPUs (AMD EPYC)."]}}